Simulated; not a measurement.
{"material": "LaScO₃/Ba₀.₅Pb₀.₅TiO₃ on Ba₀.₅Pb₀.₅TiO₃(001)", "family": "junctions of perovskite oxides", "design": {"substrate": "Ba0.5Pb0.5TiO3", "face": "001", "first": "LaScO3", "second": "Ba0.5Pb0.5TiO3"}, "junction": "LaScO₃/Ba₀.₅Pb₀.₅TiO₃ on Ba₀.₅Pb₀.₅TiO₃(001)", "structure": "perovskite", "substrate": "Ba₀.₅Pb₀.₅TiO₃", "face": "(001)", "method": {"program": "dft", "version": "0.2.0 for most permittivities and relaxations of superlattices", "settings": "PAW at 520 eV. Each layer is relaxed in r²SCAN as a strained bulk crystal. Its band edges are those of a dielectric-dependent hybrid, which is PBE0 with its share of exact exchange set once to the inverse of the layer's electronic permittivity in r²SCAN. r²SCAN adds the shifts from a finer k-mesh and from spin–orbit coupling. The potentials at the atoms of an r²SCAN superlattice line up the two layers, whose middles are held while the interfaces relax, and the barriers are the mean of its two interfaces'."}, "check_against_measurements": {"summary": "The barrier for holes was compared with five measured junctions (Schafranek et al., 2011; Treske et al., 2015; Baniecki et al., 2017; Kim et al., 2019; Hoffmann et al., 2026), which are too few for a verdict. Two of the five are photoemission values that their authors think 0.3 and 0.4 eV too small, and two more junctions were left out since laboratories disagree. Its mean error was 0.58 eV in a value, more than the measured values' mean size of 0.34 eV, and 0.43 eV in a change between two junctions, which beats predicting no change (0.73 eV) only through one of the five. Two barriers calculated as 1.1 eV were measured as 0.16 and 0.30 eV, and one calculated as −0.54 eV as 0.15 eV. HSE06, which hadn't been chosen beforehand, did better on the same five, with 0.37 eV in a value and 0.16 eV in a change. The barrier for electrons did worse than predicting no change, with a mean error of 1.2 eV on six junctions, whose values were derived from valence offsets and gaps, or from tunnelling fits that their authors call underestimates (Kim et al., 2017 and 2019; Cho et al., 2021). Alloys and the gaps are unchecked.", "properties": {"barrier for holes": {"bar": "missed, with too few cases, an error in a change of 0.43 eV, against a bar of 0.35 and 0.73 for predicting no change, and an error in a value of 0.58 eV, against a bar of 0.17", "least_change_taken_as_resolved": "0.75 eV"}}, "failed": {"barrier for electrons": "an error in a change of 0.83 eV, against a bar of 0.13 and 0.27 for predicting no change"}}, "warnings": "An alloy is one small ordered cell, the interfaces are undoped, and the atoms don't vibrate. Whether a layer could be grown, or would relax its strain, separate or take another structure, is untested. Each bulk layer keeps a centre of inversion, so a ferroelectric is calculated unpolarised. The superlattice's free planes can polarise. In five junctions with a titanate, barring their moves in the plane changed the r²SCAN line-up by up to 0.05 eV. Relaxed in the DFT code's r²SCAN, eleven alloys' lattice constants lay from 0.1% below to 0.8% above the interpolated ones, so an alloy's strains can be out by that much. Two B cations in equal amounts are in rock-salt order, whose gap may be far from a random alloy's. The layers share an AO plane at one interface and a BO₂ plane at the other, and the barriers are the mean of the two. Those planes leave no charge even where the cations' valences differ, so any electron gas is left out.", "definitions": "The barrier for electrons is the second layer's conduction edge less the first's, and that for holes is the first's valence edge less the second's. Of the four methods, the last is the result, and the only one that the check against measurements speaks of. The substrate only sets the lattice in the plane. Strain is positive under tension, against a lattice that in an alloy is interpolated linearly between calculated ones.", "barriers_from_the_first_layer_into_the_second_eV": {"r²SCAN": {"electrons": -2.409, "holes": -0.235}, "HSE06": {"electrons": -2.656, "holes": -0.518}, "dielectric-dependent hybrid": {"electrons": -2.843, "holes": -0.779}, "that hybrid with spin–orbit coupling": {"electrons": -2.873, "holes": -0.783}}, "calculated_alignment": "straddling (type I)", "layers": [{"material": "LaScO₃", "is_an_ordered_model_of_an_alloy": false, "strains_along_the_cell_vectors_in_the_plane_percent": [-2.22, -2.22], "principal_strains_in_the_plane_percent": [-2.22, -2.22], "strain_along_the_growth_percent": 1.84, "mean_bonds_A": {"Sc–O": 2.085}, "mean_B_O_B_angles_degrees": {"in the plane": 148.2, "across the plane": 150.7}, "electronic_permittivity_r2scan": 4.65, "share_of_exact_exchange": 0.215, "orbitals_of_the_edges_r2scan": {"valence": {"O 2p": 0.959, "La 5p": 0.011, "La 5d": 0.019, "La 4f": 0.006}, "conduction": {"O 2p": 0.027, "Sc 3d": 0.632, "La 5d": 0.113, "La 4f": 0.226}}, "gap_eV": {"r²SCAN": 4.49, "HSE06": 5.821, "dielectric-dependent hybrid": 6.208, "that hybrid with spin–orbit coupling": 6.208}, "structure_before_relaxing_A": {"symbols": ["O", "O", "O", "O", "O", "O", "O", "O", "O", "O", "O", "O", "Sc", "Sc", "Sc", "Sc", "La", "La", "La", "La"], "cell": [[5.606, 0.0, 0.0], [0.0, 5.606, 0.0], [0.0, 0.0, 8.216701]], "positions": [[1.26135, 1.54165, -0.205435], [4.06435, 1.26135, 0.205435], [1.54165, 4.34465, -0.205435], [4.34465, 4.06435, 0.205435], [0.280276, 0.0, 2.054175], [2.522724, 2.803, 2.054175], [1.26135, 1.54165, 4.313785], [4.06435, 1.26135, 3.902916], [1.54165, 4.34465, 4.313785], [4.34465, 4.06435, 3.902916], [-0.280276, 0.0, 6.162526], [3.083276, 2.803, 6.162526], [0.0, 0.0, 0.0], [2.803, 2.803, 0.0], [0.0, 0.0, 4.10835], [2.803, 2.803, 4.10835], [2.803, 0.0, 2.054175], [0.0, 2.803, 2.054175], [2.803, 0.0, 6.162526], [0.0, 2.803, 6.162526]]}, "structure_after_relaxing_A": {"symbols": ["O", "O", "O", "O", "O", "O", "O", "O", "O", "O", "O", "O", "Sc", "Sc", "Sc", "Sc", "La", "La", "La", "La"], "cell": [[5.606, 0.0, 0.0], [0.0, 5.606, 0.0], [0.0, 0.0, 8.256083]], "positions": [[1.140621, 1.665474, 7.830633], [3.943621, 1.137526, 0.42545], [1.662379, 4.468474, 7.830633], [4.465379, 3.940526, 0.42545], [0.520794, 0.141247, 2.064021], [2.282206, 2.944247, 2.064021], [1.140621, 1.665474, 4.553491], [3.943621, 1.137526, 3.702592], [1.662379, 4.468474, 4.553491], [4.465379, 3.940526, 3.702592], [5.085206, -0.141247, 6.192062], [3.323794, 2.661753, 6.192062], [0.0, -0.0, -0.0], [2.803, 2.803, -0.0], [0.0, -0.0, 4.128042], [2.803, 2.803, 4.128042], [2.864271, -0.21221, 2.064021], [-0.061271, 2.59079, 2.064021], [2.741729, 0.21221, 6.192062], [0.061271, 3.01521, 6.192062]]}}, {"material": "Ba₀.₅Pb₀.₅TiO₃", "is_an_ordered_model_of_an_alloy": true, "strains_along_the_cell_vectors_in_the_plane_percent": [0.0, 0.0], "principal_strains_in_the_plane_percent": [0.0, 0.0], "strain_along_the_growth_percent": 0.01, "mean_bonds_A": {"Ti–O": 1.982}, "mean_B_O_B_angles_degrees": {"in the plane": 179.4, "across the plane": 179.9}, "electronic_permittivity_r2scan": 6.74, "share_of_exact_exchange": 0.148, "orbitals_of_the_edges_r2scan": {"valence": {"O 2p": 0.748, "Pb 6s": 0.251}, "conduction": {"Ti 3d": 0.998}}, "gap_eV": {"r²SCAN": 1.847, "HSE06": 2.648, "dielectric-dependent hybrid": 2.587, "that hybrid with spin–orbit coupling": 2.553}, "structure_before_relaxing_A": {"symbols": ["O", "O", "O", "O", "O", "O", "O", "O", "O", "O", "O", "O", "Ti", "Ti", "Ti", "Ti", "Ba", "Pb", "Ba", "Pb"], "cell": [[5.606, 0.0, 0.0], [0.0, 5.606, 0.0], [0.0, 0.0, 7.929]], "positions": [[1.26135, 1.54165, -0.198202], [4.06435, 1.26135, 0.198202], [1.54165, 4.34465, -0.198202], [4.34465, 4.06435, 0.198202], [0.280332, 0.0, 1.98225], [2.522668, 2.803, 1.98225], [1.26135, 1.54165, 4.162702], [4.06435, 1.26135, 3.766298], [1.54165, 4.34465, 4.162702], [4.34465, 4.06435, 3.766298], [-0.280332, 0.0, 5.94675], [3.083332, 2.803, 5.94675], [0.0, 0.0, 0.0], [2.803, 2.803, 0.0], [0.0, 0.0, 3.9645], [2.803, 2.803, 3.9645], [2.803, 0.0, 1.98225], [0.0, 2.803, 1.98225], [2.803, 0.0, 5.94675], [0.0, 2.803, 5.94675]]}, "structure_after_relaxing_A": {"symbols": ["O", "O", "O", "O", "O", "O", "O", "O", "O", "O", "O", "O", "Ti", "Ti", "Ti", "Ti", "Ba", "Pb", "Ba", "Pb"], "cell": [[5.606, 0.0, 0.0], [0.0, 5.606, 0.0], [0.0, 0.0, 7.929415]], "positions": [[1.393772, 1.409474, 7.927775], [4.212473, 1.409285, 0.001633], [1.393527, 4.196715, 7.927782], [4.212228, 4.196526, 0.00164], [0.00207, -0.000208, 1.982354], [2.800122, 2.803339, 1.982354], [1.393772, 1.409474, 3.966347], [4.212473, 1.409285, 3.963074], [1.393527, 4.196715, 3.96634], [4.212228, 4.196526, 3.963067], [5.60393, 0.000208, 5.947061], [2.805878, 2.802661, 5.947061], [-0.0, -0.0, 0.0], [2.803, 2.803, 0.0], [-0.0, -0.0, 3.964707], [2.803, 2.803, 3.964707], [2.803211, 1.5e-05, 1.982354], [0.0004, 2.803032, 1.982354], [2.802789, -1.5e-05, 5.947061], [-0.0004, 2.802968, 5.947061]]}}], "superlattice": {"thicknesses_A": {"Ba₀.₅Pb₀.₅TiO₃": 21.8, "LaScO₃": 26.8}, "atoms_held": [1, 3, 6, 8, 11, 14, 17, 20, 23, 26, 29, 31, 34, 36, 39, 42, 45, 48, 51, 53, 56, 59, 63, 66, 70, 73, 76, 79, 82, 85, 89, 92, 95, 98, 102, 105, 108, 111, 115, 118], "structure_before_relaxing_A": {"symbols": ["O", "O", "O", "O", "O", "O", "O", "O", "O", "O", "O", "O", "O", "O", "O", "O", "O", "O", "O", "O", "O", "O", "O", "O", "O", "O", "O", "O", "O", "O", "O", "O", "O", "Ti", "Ti", "Ti", "Ti", "Ti", "Ti", "Ti", "Ti", "Ti", "Ti", "Ti", "Ba", "Ba", "Ba", "Pb", "Pb", "Pb", "Ba", "Ba", "Pb", "Pb", "Pb", "O", "O", "O", "O", "O", "O", "O", "O", "O", "O", "O", "O", "O", "O", "O", "O", "O", "O", "O", "O", "O", "O", "O", "O", "O", "O", "O", "O", "O", "O", "O", "O", "O", "O", "O", "O", "O", "O", "O", "Sc", "Sc", "Sc", "Sc", "Sc", "Sc", "Sc", "Sc", "Sc", "Sc", "Sc", "Sc", "Sc", "La", "La", "La", "La", "La", "La", "La", "La", "La", "La", "La", "La", "La"], "cell": [[5.606, 0.0, 0.0], [0.0, 5.606, 0.0], [0.0, 0.0, 48.638161]], "positions": [[1.393772, 1.409474, 48.636521], [1.393772, 1.409474, 7.927775], [1.393772, 1.409474, 15.85719], [4.212473, 1.409285, 7.931048], [4.212473, 1.409285, 15.860463], [1.393527, 4.196715, 48.636528], [1.393527, 4.196715, 7.927782], [1.393527, 4.196715, 15.857197], [4.212228, 4.196526, 7.931055], [4.212228, 4.196526, 15.86047], [0.00207, 5.605792, 1.982354], [0.00207, 5.605792, 9.911769], [0.00207, 5.605792, 17.841184], [2.800122, 2.803339, 1.982354], [2.800122, 2.803339, 9.911769], [2.800122, 2.803339, 17.841184], [1.393772, 1.409474, 3.966347], [1.393772, 1.409474, 11.895762], [1.393772, 1.409474, 19.825177], [4.212473, 1.409285, 3.963074], [4.212473, 1.409285, 11.892489], [4.212473, 1.409285, 19.821904], [1.393527, 4.196715, 3.96634], [1.393527, 4.196715, 11.895755], [1.393527, 4.196715, 19.82517], [4.212228, 4.196526, 3.963067], [4.212228, 4.196526, 11.892482], [4.212228, 4.196526, 19.821897], [5.60393, 0.000208, 5.947061], [5.60393, 0.000208, 13.876476], [2.805878, 2.802661, 5.947061], [2.805878, 2.802661, 13.876476], [2.805878, 2.802661, 21.805891], [-0.0, -0.0, 0.0], [-0.0, -0.0, 7.929415], [-0.0, -0.0, 15.85883], [2.803, 2.803, 7.929415], [2.803, 2.803, 15.85883], [-0.0, -0.0, 3.964707], [-0.0, -0.0, 11.894122], [-0.0, -0.0, 19.823537], [2.803, 2.803, 3.964707], [2.803, 2.803, 11.894122], [2.803, 2.803, 19.823537], [2.803211, 1.5e-05, 1.982354], [2.803211, 1.5e-05, 9.911769], [2.803211, 1.5e-05, 17.841184], [0.0004, 2.803032, 1.982354], [0.0004, 2.803032, 9.911769], [0.0004, 2.803032, 17.841184], [2.802789, 5.605985, 5.947061], [2.802789, 5.605985, 13.876476], [5.6056, 2.802968, 5.947061], [5.6056, 2.802968, 13.876476], [5.6056, 2.802968, 21.805891], [1.140621, 1.665474, 23.444462], [1.140621, 1.665474, 31.700545], [1.140621, 1.665474, 39.956628], [3.943621, 1.137526, 24.295362], [3.943621, 1.137526, 32.551445], [3.943621, 1.137526, 40.807528], [3.943621, 1.137526, 0.42545], [1.662379, 4.468474, 23.444462], [1.662379, 4.468474, 31.700545], [1.662379, 4.468474, 39.956628], [4.465379, 3.940526, 24.295362], [4.465379, 3.940526, 32.551445], [4.465379, 3.940526, 40.807528], [4.465379, 3.940526, 0.42545], [0.520794, 0.141247, 25.933933], [0.520794, 0.141247, 34.190016], [0.520794, 0.141247, 42.446099], [2.282206, 2.944247, 25.933933], [2.282206, 2.944247, 34.190016], [2.282206, 2.944247, 42.446099], [1.140621, 1.665474, 28.423403], [1.140621, 1.665474, 36.679486], [1.140621, 1.665474, 44.935569], [3.943621, 1.137526, 27.572504], [3.943621, 1.137526, 35.828587], [3.943621, 1.137526, 44.08467], [1.662379, 4.468474, 28.423403], [1.662379, 4.468474, 36.679486], [1.662379, 4.468474, 44.935569], [4.465379, 3.940526, 27.572504], [4.465379, 3.940526, 35.828587], [4.465379, 3.940526, 44.08467], [5.085206, 5.464753, 21.805891], [5.085206, 5.464753, 30.061974], [5.085206, 5.464753, 38.318057], [5.085206, 5.464753, 46.57414], [3.323794, 2.661753, 30.061974], [3.323794, 2.661753, 38.318057], [3.323794, 2.661753, 46.57414], [-0.0, -0.0, 23.869912], [-0.0, -0.0, 32.125995], [-0.0, -0.0, 40.382078], [2.803, 2.803, 23.869912], [2.803, 2.803, 32.125995], [2.803, 2.803, 40.382078], [2.803, 2.803, -0.0], [-0.0, -0.0, 27.997954], [-0.0, -0.0, 36.254037], [-0.0, -0.0, 44.51012], [2.803, 2.803, 27.997954], [2.803, 2.803, 36.254037], [2.803, 2.803, 44.51012], [2.864271, 5.39379, 25.933933], [2.864271, 5.39379, 34.190016], [2.864271, 5.39379, 42.446099], [5.544729, 2.59079, 25.933933], [5.544729, 2.59079, 34.190016], [5.544729, 2.59079, 42.446099], [2.741729, 0.21221, 21.805891], [2.741729, 0.21221, 30.061974], [2.741729, 0.21221, 38.318057], [2.741729, 0.21221, 46.57414], [0.061271, 3.01521, 30.061974], [0.061271, 3.01521, 38.318057], [0.061271, 3.01521, 46.57414]]}, "structure_after_relaxing_A": {"symbols": ["O", "O", "O", "O", "O", "O", "O", "O", "O", "O", "O", "O", "O", "O", "O", "O", "O", "O", "O", "O", "O", "O", "O", "O", "O", "O", "O", "O", "O", "O", "O", "O", "O", "Ti", "Ti", "Ti", "Ti", "Ti", "Ti", "Ti", "Ti", "Ti", "Ti", "Ti", "Ba", "Ba", "Ba", "Pb", "Pb", "Pb", "Ba", "Ba", "Pb", "Pb", "Pb", "O", "O", "O", "O", "O", "O", "O", "O", "O", "O", "O", "O", "O", "O", "O", "O", "O", "O", "O", "O", "O", "O", "O", "O", "O", "O", "O", "O", "O", "O", "O", "O", "O", "O", "O", "O", "O", "O", "O", "Sc", "Sc", "Sc", "Sc", "Sc", "Sc", "Sc", "Sc", "Sc", "Sc", "Sc", "Sc", "Sc", "La", "La", "La", "La", "La", "La", "La", "La", "La", "La", "La", "La", "La"], "cell": [[5.606, 0.0, 0.0], [0.0, 5.606, 0.0], [0.0, 0.0, 48.638161]], "positions": [[1.259951, 1.454465, 48.213662], [1.393772, 1.409474, 7.927775], [1.31599, 1.429183, 15.856366], [4.212473, 1.409285, 7.931048], [4.14685, 1.42317, 15.889772], [1.492351, 4.386752, 48.20899], [1.393527, 4.196715, 7.927782], [1.338262, 4.218835, 15.838224], [4.212228, 4.196526, 7.931055], [4.157945, 4.205074, 15.882099], [0.095526, 5.573219, 1.93599], [0.00207, 5.605792, 9.911769], [0.041281, 5.631851, 17.857389], [2.839708, 2.79973, 2.040096], [2.800122, 2.803339, 9.911769], [2.62537, 2.827923, 17.842476], [1.444651, 1.380717, 3.994012], [1.393772, 1.409474, 11.895762], [1.387336, 1.389326, 19.978104], [4.261317, 1.371849, 3.937489], [4.212473, 1.409285, 11.892489], [4.174264, 1.451941, 19.717546], [1.447814, 4.190767, 3.991395], [1.393527, 4.196715, 11.895755], [1.388357, 4.28634, 20.01642], [4.287563, 4.185183, 3.908174], [4.212228, 4.196526, 11.892482], [4.105724, 4.293379, 19.830956], [5.590683, -0.038182, 5.947439], [5.60393, 0.000208, 13.876476], [2.908098, 2.809844, 5.956499], [2.805878, 2.802661, 13.876476], [2.961851, 2.677996, 21.766665], [-0.063297, 0.044229, -0.074631], [0.0, 0.0, 7.929415], [0.075408, -0.021731, 15.871715], [2.803, 2.803, 7.929415], [2.903779, 2.803415, 15.867614], [-0.058876, 0.054228, 3.949493], [0.0, 0.0, 11.894122], [0.061662, -0.013796, 19.870886], [2.656706, 2.816133, 3.951492], [2.803, 2.803, 11.894122], [2.953166, 2.815628, 19.871241], [2.769117, 0.013679, 1.954126], [2.803211, 1.5e-05, 9.911769], [2.835051, 0.003369, 17.851483], [-0.2327, 2.938978, 2.04441], [0.0004, 2.803032, 9.911769], [0.189529, 2.720706, 17.801058], [2.78079, 5.615105, 5.952191], [2.802789, 5.605985, 13.876476], [5.46163, 2.874574, 5.975528], [5.6056, 2.802968, 13.876476], [5.730561, 2.749573, 21.881344], [1.10097, 1.702495, 23.68614], [1.140621, 1.665474, 31.700545], [1.138678, 1.662629, 39.952549], [3.923577, 1.080573, 24.156435], [3.943621, 1.137526, 32.551445], [3.940167, 1.137339, 40.80923], [4.129362, 1.231552, -0.021188], [1.803952, 4.56575, 23.531382], [1.662379, 4.468474, 31.700545], [1.658823, 4.468029, 39.956613], [4.486628, 3.92226, 24.289243], [4.465379, 3.940526, 32.551445], [4.460358, 3.940682, 40.810842], [4.415031, 4.089405, 0.056673], [0.505887, 0.095876, 25.942204], [0.520794, 0.141247, 34.190016], [0.505952, 0.143253, 42.4394], [2.325895, 2.941393, 25.943855], [2.282206, 2.944247, 34.190016], [2.276632, 2.936468, 42.431219], [1.151049, 1.658255, 28.41111], [1.140621, 1.665474, 36.679486], [1.093148, 1.688986, 44.911039], [3.956173, 1.129427, 27.557372], [3.943621, 1.137526, 35.828587], [3.906161, 1.103962, 44.122775], [1.67147, 4.45766, 28.431349], [1.662379, 4.468474, 36.679486], [1.686211, 4.500563, 44.870784], [4.484574, 3.924984, 27.586827], [4.465379, 3.940526, 35.828587], [4.474125, 3.915177, 44.112304], [5.306087, 5.703235, 21.767157], [5.088943, 5.463454, 30.064076], [5.085206, 5.464753, 38.318057], [5.177058, 5.487714, 46.565614], [3.331293, 2.652888, 30.065441], [3.323794, 2.661753, 38.318057], [3.226484, 2.71774, 46.521194], [0.054935, -0.052424, 23.890655], [0.0, 0.0, 32.125995], [-0.005852, -4.1e-05, 40.376132], [2.803686, 2.783103, 23.899488], [2.803, 2.803, 32.125995], [2.80042, 2.801194, 40.375168], [2.787682, 2.840223, -0.075186], [0.005581, -0.013083, 28.001897], [0.0, 0.0, 36.254037], [0.006255, -0.010408, 44.49093], [2.824277, 2.798573, 28.003948], [2.803, 2.803, 36.254037], [2.769864, 2.794663, 44.487727], [2.881361, 5.388911, 25.903811], [2.864271, 5.39379, 34.190016], [2.853843, 5.387178, 42.444142], [5.581045, 2.568826, 25.934594], [5.544729, 2.59079, 34.190016], [5.536047, 2.587567, 42.448794], [2.85799, 0.087341, 21.805045], [2.745591, 0.207421, 30.061], [2.741729, 0.21221, 38.318057], [2.757289, 0.166338, 46.547179], [0.070022, 3.01086, 30.054513], [0.061271, 3.01521, 38.318057], [-0.0049, 2.963238, 46.603254]]}}, "run_times": ["r²SCAN relaxation of a strained layer in the DFT code, 4 runs (20 atoms): 27 to 67 s each on 16 vCPUs (AMD EPYC, Intel Xeon).", "r²SCAN bands and permittivity of a strained layer in the DFT code, 2 runs (20 atoms): 68 to 234 s each on 16 vCPUs (AMD EPYC, Intel Xeon).", "r²SCAN, HSE06, dielectric-dependent hybrid and spin–orbit levels of a strained layer in the DFT code, 2 runs (20 atoms): 197 to 289 s each on 16 vCPUs (AMD EPYC).", "r²SCAN relaxation of the superlattice (120 atoms): 388 s on 16 vCPUs (AMD EPYC)."]}